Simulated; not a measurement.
{"formula": "LaAu8Al2", "space_group": "P-1", "property": "relaxed structure and formation energy", "method": {"name": "r²SCAN", "program": "our DFT code", "known_error": "On alloys and other crystals with few anions or none in our tests, it missed measured formation enthalpies by 0.05 eV per atom and volumes by 1.5% on average. Its competing phases and elements may have used any of our builds. Put on one zero, their energies agreed within 0.13 meV per atom in nine of ten, but about one magnetic run in fifty ended in another state."}, "notes": ["A learned potential took the relaxation's first steps, and DFT finished it. No distortion of lower symmetry was looked for, except any that an order of spins or orbitals brings, so the crystal may be unstable against one.", "The values with spin–orbit coupling rest on a further run, with no atom moved. All the others leave it out. In our tests on six compounds, our DFT code and VASP differed by 0.01 eV per atom on average in the coupling's effect on the formation energy.", "The hull is built from a list of measured and predicted phases of these elements, in the same method. Most of those were relaxed by a learned potential and then loosely by DFT, which in a few left the potential's cell as it was.", "In our tests the cohesive energies of 22 transition metals missed by 0.4 eV per atom on average, and a compound carries its elements' errors in proportion.", "The states at the Fermi level are averaged over about 0.1 eV.", "A label such as Au1 counts that element's sites, in the structure's order.", "The formation energy is relative to double hcp La, fcc Au and fcc Al."], "caution": "Some of these results are doubtful; see the notes after them.", "structure": {"cell": {"a": 5.466, "b": 5.564, "c": 8.32, "alpha": 93.84, "beta": 107.94, "gamma": 117.54}, "sites": [["La", "1a", 0, 0, 0], ["Au", "2i", 0.2014, 0.0928, 0.4082], ["Au", "2i", 0.2093, 0.5847, 0.3118], ["Au", "2i", 0.3394, 0.6464, 0.003], ["Au", "2i", 0.3491, 0.8671, 0.7055], ["Al", "2i", 0.3042, 0.3893, 0.7094]], "relaxed_in": "r²SCAN", "before_relaxation": {"source": "a guess, made by putting other elements into another crystal's structure, and relaxing or resizing it with learned potentials", "space_group": "P-1", "cell": {"a": 5.306, "b": 5.803, "c": 7.913, "alpha": 95.65, "beta": 106.52, "gamma": 114}, "sites": [["La", "1a", 0, 0, 0], ["Au", "2i", 0.2055, 0.0248, 0.4108], ["Au", "2i", 0.2408, 0.5345, 0.3727], ["Au", "2i", 0.315, 0.6162, 0.0278], ["Au", "2i", 0.342, 0.8742, 0.7427], ["Al", "2i", 0.278, 0.4014, 0.7001]]}}, "values": {"formation_energy_eV_per_atom": -0.485, "energy_above_hull_meV_per_atom": 0, "cohesive_energy_eV_per_atom": 3.99, "band_gap_eV": 0.0, "states_at_fermi_level_per_eV_per_atom": 0.31, "unenhanced_sommerfeld_coefficient_mJ_per_K2_per_mol_of_atoms": 0.72, "density_g_per_cm3": 14.2, "volume_Å3_per_atom": 18.8, "magnetic_order": "none", "formation_energy_with_spin_orbit_eV_per_atom": -0.501, "band_gap_with_spin_orbit_eV": 0.0, "states_at_fermi_level_with_spin_orbit_per_eV_per_atom": 0.31, "dimensions_of_bonding": 3, "is_polar": false, "nearest_neighbours_Å": {"Au–Al": 2.56, "La–Au": 3.15}, "neighbours": {"La": "12 Au at 3.15 to 3.50 Å", "Au1": "3 Al (1 at 2.63, 1 at 2.65 and 1 at 3.37 Å), 7 Au at 2.82 to 2.98 Å and 1 La at 3.15 Å", "Au2": "2 Al at 2.66 and 2.83 Å, 8 Au at 2.87 to 3.23 Å and 1 La at 3.50 Å", "Au3": "2 Al at 2.65 and 2.67 Å, 6 Au at 2.84 to 3.27 Å and 3 La (1 at 3.19, 1 at 3.23 and 1 at 3.27 Å)", "Au4": "2 Al at 2.56 and 3.03 Å, 8 Au at 2.82 to 3.23 Å and 1 La at 3.34 Å", "Al": "9 Au at 2.56 to 3.37 Å"}, "shortest_distances_of_other_pairs_Å": {"La–Al": 3.63}, "lowest_mixture_of_other_formulas": [{"formula": "La14Au51", "space_group": "P-6", "share_of_atoms": 0.422, "formation_energy_eV_per_atom": -0.712, "structure_is_from": "the Materials Project"}, {"formula": "Au8Al3", "space_group": "R-3c", "share_of_atoms": 0.312, "formation_energy_eV_per_atom": -0.274, "structure_is_from": "the Materials Project"}, {"formula": "Au7Al4", "space_group": "P2_1/m", "share_of_atoms": 0.266, "formation_energy_eV_per_atom": -0.349, "structure_is_from": "our own calculations"}], "energy_above_that_mixture_meV_per_atom": -7}, "notes_on_the_results": {"notes": ["The crystal's relaxation moved far from the starting structure.", "No lower state came from starting with parallel spins."]}, "run_times": {"relaxation_and_ground_state": ["The learned potential PET-MAD, first guess at the structure, which DFT may not use (11 atoms): 10 s on 4 vCPUs (AMD EPYC).", "Our DFT code, r²SCAN single point (11 atoms, 60 k-points, spin-polarised): 21 s on 4 vCPUs (AMD EPYC).", "Our DFT code, r²SCAN single point, 4 runs (11 atoms): from 8 s (168 k-points, light settings) to 18 s (450 k-points) on 16 vCPUs (AMD EPYC), summing to 53 s.", "Our DFT code, r²SCAN relaxation, 3 runs (11 atoms): from 25 s (224 k-points, 7 steps) to 47 s (450 k-points, 6 steps) on 16 vCPUs (AMD EPYC), summing to 1.9 min.", "Our DFT code, r²SCAN single point with band energies (11 atoms, 224 k-points, bands at 538 k-points): 32 s on 16 vCPUs (AMD EPYC).", "Our DFT code, r²SCAN single point with density of states (11 atoms, 90 k-points, 720-point k-mesh for the density of states): 14 s on 16 vCPUs (AMD EPYC).", "Our DFT code, r²SCAN+SOC single point with density of states (11 atoms, 90 k-points, 720-point k-mesh for the density of states): 64 s on 16 vCPUs (AMD EPYC).", "Together these used 76 vCPU-minutes."]}}